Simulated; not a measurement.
{"formula": "Sr2NiAsN", "space_group": "P4/mmm", "property": "electric field gradients and quadrupole couplings", "method": {"name": "r²SCAN", "program": "our DFT code", "known_error": "In our tests on 74 crystals, 83 quadrupole couplings of various elements lay typically 10% from the measured ones, and within 25% four times in five, though small ones can be far off."}, "notes": ["The gradients are for atoms at rest. Vzz is the tensor's principal value of largest size. A coupling is the size of eQVzz/h, for the isotope's tabulated quadrupole moment Q (Stone, IAEA, INDC(NDS)-0833, 2021).", "The gradient at Ni is less sure than the known error says. In our repeats of gradients over 0.3 × 10²¹ V/m² that passed our other checks, our DFT code's and VASP's sizes differed by over a quarter at 17 of 48 sites of Ni and 12 of 44 of Ir, against 4% of all others."], "caution": "Some of these results are doubtful; see the notes after them.", "values": {"sites": {"Sr": {"Vzz_1e21_V_per_m2": 7.91, "asymmetry": 0.53, "isotope": "87Sr", "quadrupole_coupling_size_MHz": 58.3, "highest_NQR_line_MHz": 9.5}, "Ni": {"Vzz_1e21_V_per_m2": -2.39, "asymmetry": 0.0, "isotope": "61Ni", "quadrupole_coupling_size_MHz": 9.38, "highest_NQR_line_MHz": 4.69}, "As": {"Vzz_1e21_V_per_m2": 22.9, "asymmetry": 0.0, "Vzz_axis": "along c (towards a neighbouring As)", "isotope": "75As", "quadrupole_coupling_size_MHz": 172, "highest_NQR_line_MHz": 86.0}, "N": {"Vzz_1e21_V_per_m2": -3.44, "asymmetry": 0.0, "isotope": "14N", "quadrupole_coupling_size_MHz": 1.7, "highest_NQR_line_MHz": 1.27}}}, "structure": {"cell": {"a": 5.475, "c": 3.505}, "sites": [["Sr", "2e", 0, 0.5, 0.5], ["Ni", "1a", 0, 0, 0], ["As", "1c", 0.5, 0.5, 0], ["N", "1b", 0, 0, 0.5]], "relaxed_in": "r²SCAN", "starting_structure": "a calculated one from the Alexandria database"}, "ground_state": {"method": "r²SCAN", "program": "our DFT code", "energy_above_hull_meV_per_atom": 52, "magnetic_order": "none"}, "notes_on_the_results": {"notes": ["At As, a coarser mesh of k-points changes the gradient by 9%.", "By Löwdin's projections, As's p orbital along the axis of Vzz holds 1.08 electrons, and the two across it 1.38 each on average. These counts move charge from anions to cations, so they compare only between sites with like neighbours, and to about 0.03 electron. In our tests such counts followed large changes of a gradient, but not always those of about 10%.", "At Sr, Ni and N, a coarser mesh of k-points may change the gradient by up to a quarter, or by 0.04 × 10²¹ V/m² where it is small."]}, "run_times": {"this_property": ["Our DFT code, r²SCAN single point with electric field gradients, 2 runs (5 atoms): 22 s (1,764 k-points) and 36 s (3,872 k-points) on 4 vCPUs (AMD EPYC).", "Our DFT code, r²SCAN single point (5 atoms, 882 k-points): 14 s on 4 vCPUs (AMD EPYC).", "Together these used 4.8 vCPU-minutes."]}}